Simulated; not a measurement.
{"formula": "Y2CuSb4", "space_group": "P-4m2", "property": "plasma frequency and Fermi velocity", "method": {"name": "r²SCAN+rVV10", "program": "The DFT code and BoltzTraP2 26.3.1", "known_error": "In our tests on 28 metals, its plasma frequencies missed the measured ones by 13% in the median and were mostly too high, most of all in the magnets Fe and FeSn, at 1.7 and 2.6 times the measured."}, "notes": ["BoltzTraP2 interpolated the bands from 5060 irreducible k-points. The sums over the Fermi surface are at 300 K, without spin–orbit coupling. The plasma frequency is Drude's, unscreened. All electrons are taken to have one mean free path λ, which isn't calculated. Correlations that make electrons heavier are left out."], "values": {"plasma_frequency_eV": 5.21, "rms_fermi_velocity_1e5_m_per_s": 9.02, "resistivity_times_mean_free_path_1e-16_ohm_m2": 17.7, "lowest_plasma_frequency_eV": 2.18, "highest_plasma_frequency_eV": 6.19, "resistivity_times_mean_free_path_along_best_axis_1e-16_ohm_m2": 12.9, "resistivity_times_mean_free_path_along_worst_axis_1e-16_ohm_m2": 73.4}, "structure": {"cell": {"a": 4.305, "c": 9.433}, "sites": [["Y", "2g", 0, 0.5, 0.2367], ["Cu", "1a", 0, 0, 0], ["Sb", "1c", 0.5, 0.5, 0.5], ["Sb", "1d", 0, 0, 0.5], ["Sb", "2g", 0, 0.5, 0.8591]], "relaxed_in": "r²SCAN+rVV10", "starting_structure": "a calculated one from the Alexandria database"}, "ground_state": {"method": "r²SCAN+rVV10", "program": "dft", "energy_above_hull_meV_per_atom": 7, "magnetic_order": "none"}, "notes_on_the_results": {"notes": ["The plasma frequency is 6.19 eV in the ab plane and 2.18 along c, with a root mean square of 5.21. On their own k-mesh, these sums have 0.32 states per eV and atom at the Fermi level.", "The resistivity times λ is 12.9 × 10⁻¹⁶ Ω m² in the ab plane and 73.4 along c, with a harmonic mean of 17.7."]}, "run_times": {"this_property": ["r²SCAN+rVV10 single point with band energies (7 atoms, 294 k-points, bands at 56 k-points): 16 s on 4 vCPUs (AMD EPYC).", "r²SCAN+rVV10 single point with band energies, 12 runs (7 atoms, 294 k-points): from 9 s (bands at 126 k-points) to 45 s (bands at 1,903 k-points) on 16 vCPUs (AMD EPYC), summing to 4.5 min.", "BoltzTraP2, band interpolation and Boltzmann transport, 5 runs (7 atoms, 5 bands): from 6 s (56 irreducible k-points) to 37 s (1,903 irreducible k-points) on 4 vCPUs (AMD EPYC), summing to 74 s.", "BoltzTraP2, band interpolation and Boltzmann transport (7 atoms, 5 bands, 5,060 irreducible k-points): 2.3 min on 32 vCPUs (AMD EPYC).", "Together these used 2.5 vCPU-hours."]}}